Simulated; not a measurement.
{"formula": "Rb2CrO4", "space_group": "Pnma", "property": "surface energy and band edges", "of": {"face": "(0 1 0)", "termination": "O, with Rb2CrO2 at 1.34 Å beneath it as cut"}, "method": {"name": "r²SCAN on a slab, with HSE06 for the band edges that are marked so", "program": "dft", "known_error": "In our tests on ten faces, ionisation energies were on average 0.4 eV off in HSE06 and 0.8 in r²SCAN, and up to 1.1 and 1.7 too low (MgO), and seven faces' affinities 0.3 and 0.4 eV off on average, and up to 0.9 and 1.2; the surface energy is untested."}, "notes": ["The band edges are the crystal's own, and leave out the face's states in the gap.", "The cut breaks 23.3 Rb–O (2.90 to 3.24 Å) bonds per nm², for the two new faces together.", "The slab is bare and stoichiometric. A learned potential (PET-OMat) chose its cut and starting positions, from which r²SCAN relaxed it, with its middle held. A reconstruction may have been missed.", "The remaining notes are on the crystal's structure and ground state.", "In a chromate or an alkali metal's vanadate, the gap in r²SCAN can be too wide, as four were by 15 to 23% in our tests."], "structure": {"cell": {"a": 8.007, "b": 6.042, "c": 10.714}, "sites": [["Rb", "4c", 0.0161, 0.25, 0.1964], ["Rb", "4c", 0.3327, 0.25, 0.9106], ["Cr", "4c", 0.2666, 0.25, 0.5786], ["O", "4c", 0.2053, 0.25, 0.4319], ["O", "4c", 0.471, 0.25, 0.5863], ["O", "8d", 0.1928, 0.0279, 0.6476]], "relaxed_in": "r²SCAN", "starting_structure": "a measured one from the Crystallography Open Database", "slab": {"atoms": 84, "thickness_A": 18.1, "surface_cell": {"a": 8.01, "b": 10.71, "gamma": 90.0}}}, "values": {"surface_energy_J_per_m2": 0.3, "ionisation_energy_eV": 6.64, "electron_affinity_eV": 3.22, "ionisation_energy_hse06_eV": 7.38, "electron_affinity_hse06_eV": 2.79, "gap_at_face_eV": 3.1, "filled_surface_states_above_valence_top_eV": 0.32, "tensile_surface_stress_averaged_over_directions_N_per_m": 0.0, "outer_atoms_move_out_from_slab_middle_A": {"O": -0.14}}, "ground_state": {"method": "r²SCAN", "program": "dft", "energy_above_hull_meV_per_atom": 0, "magnetic_order": "none"}, "run_times": {"this_property": ["The learned potential PET-OMat, first guess at the structure, which DFT may not use (28 atoms): 9 s on 4 vCPUs (Intel Xeon).", "The learned potential PET-OMat, screening and relaxations of candidate slabs, 3 runs (at most 128 atoms): from 2.2 min (1 face) to 12 min (13 faces) on 16 vCPUs, summing to 18 min.", "r²SCAN relaxation in a fixed cell (28 atoms, 6 k-points, cell with vacuum, 6 steps): 92 s on 4 vCPUs (Intel Xeon Platinum 8488C).", "r²SCAN single point, 3 runs (28 atoms): from 27 s (36 k-points) to 55 s (12 k-points, cell with vacuum) on 4 vCPUs (Intel Xeon), summing to 1.9 min.", "r²SCAN relaxation in a fixed cell, 7 runs (cell with vacuum): from 25 s (56 atoms, 4 k-points, 6 steps) to 75 s (84 atoms, 6 k-points, 6 steps) on 16 vCPUs, summing to 5.4 min.", "r²SCAN single point, 9 runs (cell with vacuum): from 13 s (56 atoms, 8 k-points) to 41 s (84 atoms, 6 k-points) on 16 vCPUs, summing to 3.2 min.", "r²SCAN single point, 3 runs: from 19 s (28 atoms, 24 k-points) to 58 s (56 atoms, 4 k-points, cell with vacuum) on 4 vCPUs (Intel Xeon), summing to 1.7 min.", "r²SCAN single point with band energies, 4 runs (cell with vacuum): from 37 s to 72 s (both of those: 84 atoms, 8 k-points, bands at 14 k-points) on 16 vCPUs, summing to 3.6 min.", "r²SCAN single point with band energies, 2 runs (28 atoms, bands at 1 k-point): 18 s (12 k-points) and 34 s (18 k-points) on 4 vCPUs (Intel Xeon).", "HSE06 single point with band energies (28 atoms, 12 k-points, bands at 1 k-point): 13 s on 16 vCPUs (AMD EPYC).", "HSE06 single point, 4 runs (4 k-points, cell with vacuum): from 22 s (28 atoms) to 3.5 min (56 atoms) on 16 vCPUs (AMD EPYC), summing to 6.0 min.", "Together these used 10 vCPU-hours.", "These runs were for 4 cuts of its faces together."]}}